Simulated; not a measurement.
{"formula": "MgRhF6", "space_group": "R-3", "property": "refractive index and optical absorption", "method": {"name": "r²SCAN by independent particles, moved to HSE06's gap, without excitons, local fields, phonons or spin–orbit coupling", "program": "dft", "known_error": "We have no test on magnets, and in our tests on 54 other crystals with direct gaps over 1.2 eV, it missed the refractive index measured below the gap by 3% on average."}, "notes": ["The onsets share the error of HSE06's gap. In our one test on a magnet of a 4d or 5d metal HSE06's gap was about 2 eV wider than the measured one, and in 44 magnetic insulators of 3d metals it missed by 0.7 eV on average.", "Coordinates of k are in the reciprocal axes of the conventional cell.", "The remaining notes are on the crystal's structure and ground state.", "r²SCAN can choose the wrong magnetic order, or give one to a crystal that really has none."], "caution": "Some of these results are doubtful; see the notes after them.", "structure": {"cell": {"a": 4.996, "c": 13.551}, "sites": [["Mg", "3a", 0, 0, 0], ["Rh", "3b", 0, 0, 0.5], ["F", "18f", 0.0089, 0.3707, 0.2491]], "relaxed_in": "r²SCAN", "starting_structure": "a calculated one from the Materials Project"}, "values": {"refractive_index_at_long_wavelengths": 1.72, "electronic_permittivity": 2.96, "refractive_index_at_589_nm": 1.93, "refractive_index_at_589_nm_by_polarisation": {"across c": 1.86, "along c": 2.07}, "birefringence_at_long_wavelengths": 0.055, "birefringence_at_589_nm": 0.204, "abbe_number": null, "onset_of_direct_absorption_at_1_per_μm_eV": 2.32, "onset_above_band_gap_eV": 0.13, "onset_of_direct_absorption_at_10_per_μm_eV": 2.32, "direct_absorption_at_589_nm_per_μm": 0, "efficiency_of_an_ideal_solar_cell_0.5_μm_thick_by_direct_absorption_percent": 7.1}, "ground_state": {"method": "r²SCAN", "program": "dft", "energy_above_hull_meV_per_atom": 0, "magnetic_order": "ferromagnetic", "kind_of_order_is_decided_in_this_method": false}, "notes_on_the_results": {"notes": ["Every transition is moved up by 1.83 eV, which makes the least direct gap 2.32 eV, as in HSE06. The band gap in HSE06 is 2.19 eV, and without phonons nothing is absorbed between the two.", "The transition across r²SCAN's least direct gap, at the zone-boundary point k = (0.5, 0, 0.5), is forbidden or nearly so: its Kane energy 2|p|²/m is under 0.01 eV. No transition at that point up to 3.0 eV higher has a mean Kane energy of 1 eV. But absorption is strong just above that gap, so the transition across the least direct gap doesn't describe the edge.", "Up to 9 eV, the mean ε₂, smoothed, has peaks of 2.4 at 2.4 eV, 3.4 at 5.0 eV and 3.6 at 7.6 eV.", "The mean index doesn't rise from 656 nm to 486, where it is 1.84 and 1.26, so it has no Abbe number.", "Sunlight (AM1.5G) offers 10.8 mA/cm² above the band gap of 2.19 eV, of which a film 500 nm thick on a mirror, with no reflection at its front, absorbs 4.1. With only the radiative loss of a perfect absorber with that gap, a film's efficiency would be 7.1%. That is as uncertain as the absorption near the edge.", "The shift exceeds the gap that it corrects, so the strength of the absorption near the edge is uncertain. Where that absorption is strong, the index is uncertain too, even at long wavelengths. In a magnet one shift for all transitions is crude, and those within an ion's own shell, which colour many such crystals, are missing.", "The remaining notes are on the crystal's structure and ground state.", "The magnetic order is undecided, since the lowest states are too close to rank with confidence.", "The gap depends on the order: in r²SCAN and on the same k-points, another state, with opposed spins and no net moment, has a gap that is 0.11 eV wider.", "Without a U, the gap in r²SCAN of a compound with moments on an open d shell can be several times too narrow.", "The ground state leaves out spin–orbit coupling, which is strong on Rh, and can change or remove the moments, and with them the order and any gap."]}, "run_times": {"this_property": ["HSE06 single point with band energies (8 atoms, 81 k-points, bands at 4 k-points, spin-polarised): 11 min on 16 vCPUs (AMD EPYC).", "r²SCAN single point with independent-particle optics, 2 runs (8 atoms, 8×8×8 k-mesh, spin-polarised): 39 s (1 k-point for the optics, 15 empty bands) and 15 min (28 empty bands) on 4 vCPUs.", "Together these used 4.0 vCPU-hours."]}}